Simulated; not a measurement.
{"formula": "SrF2", "space_group": "Fm-3m", "property": "Seebeck coefficient against doping and temperature", "of": {"carriers": "holes"}, "method": {"name": "Boltzmann equation at a constant relaxation time, on HSE06's bands with spin–orbit coupling, as our own script fitted them to its levels and r²SCAN's", "program": "The DFT code and BoltzTraP2 26.3.1", "known_error": "In our only tests with gaps over 1 eV in r²SCAN, on three oxides and TiCoSb, whose gaps reach 2.2 eV, it fell short of all 14 measured coefficients, typically by a third."}, "notes": ["BoltzTraP2 interpolated the bands from 144 k-points that symmetry leaves distinct, and misses further points near the edges by about 1 meV.", "Each mass is that of one parabolic band with as many holes and the same conductivity or Seebeck coefficient.", "While one sign of carrier conducts, the coefficient depends on how the relaxation time changes with energy, and not on its length. The second set of values has scattering in proportion to the density of states, which in doped crystals missed measurements by more, nearly always falling short, and sometimes had the wrong sign.", "Doping only moves the Fermi level in the static crystal's bands, which is crude at 10²¹ per cm³. Phonon drag and polarons are left out, and whether the crystal can be so doped or so heated isn't calculated.", "The remaining notes are on the crystal's structure and ground state.", "The gap of a halide in r²SCAN is typically 25 to 35% too narrow, by our tests."], "caution": "Some of these results are doubtful; see the notes after them.", "values": {"net_doping_per_cm3": [1e+18, 1e+19, 1e+20, 1e+21], "seebeck_coefficient_microvolt_per_K": {"300 K": [850, 652, 455, 267], "600 K": [937, 739, 540, 343], "900 K": [976, 778, 579, 381]}, "seebeck_coefficient_with_scattering_by_density_of_states_microvolt_per_K": {"300 K": [733, 535, 338, 154], "600 K": [868, 670, 473, 280], "900 K": [946, 748, 550, 355]}, "conductivity_over_relaxation_time_1e18_per_ohm_m_s": {"300 K": [0.0089, 0.089, 0.89, 8.4], "600 K": [0.0061, 0.061, 0.61, 6.0], "900 K": [0.0049, 0.049, 0.49, 4.9]}, "fermi_level_below_the_valence_band_top_eV": {"300 K": [-0.18, -0.12, -0.06, 0.0], "600 K": [-0.44, -0.32, -0.2, -0.08], "900 K": [-0.72, -0.54, -0.36, -0.18]}, "conductivity_mass_in_electron_masses": {"300 K": [3.2, 3.2, 3.2, 3.3], "600 K": [4.6, 4.6, 4.6, 4.7], "900 K": [5.7, 5.7, 5.7, 5.8]}, "seebeck_mass_in_electron_masses": {"300 K": [16, 16, 16, 17], "600 K": [15, 16, 16, 15], "900 K": [14, 14, 14, 14]}, "highest_power_factor_over_relaxation_time_1e10_W_per_m_K2_s": {"300 K": 60, "600 K": 70, "900 K": 71}, "doping_at_that_power_factor_per_cm3": {"300 K": 1e+21, "600 K": 1e+21, "900 K": 1e+21}, "seebeck_coefficient_at_that_power_factor_microvolt_per_K": {"300 K": 267, "600 K": 343, "900 K": 381}, "gap_of_these_bands_eV": 9.02}, "structure": {"cell": {"a": 5.791}, "sites": [["Sr", "4a", 0, 0, 0], ["F", "8c", 0.25, 0.25, 0.25]], "relaxed_in": "r²SCAN", "starting_structure": "a calculated one from the Materials Project"}, "ground_state": {"method": "r²SCAN", "program": "dft", "energy_above_hull_meV_per_atom": 0, "magnetic_order": "none"}, "notes_on_the_results": {"notes": ["The bands are r²SCAN's, corrected by a fit to HSE06's own levels at 58 k-points. Near the edges the fit misses a point that is left out of it by about 1 meV, on average.", "The bands have a gap of 9.02 eV, against a gap of 7.61 eV in r²SCAN with spin–orbit coupling.", "Within 0.3 eV of their top, the valence bands have maxima at X (3 valleys), at Γ (one valley, shared by 2 bands, 0.05 eV lower), at Γ (one valley, 0.16 eV lower) and at a point near k = (0.86, 0.42, 0) (6 valleys, 0.19 eV lower). Here k is in the reciprocal axes of the conventional cell. Valleys with a barrier of under 15 meV between them count as one.", "The highest power factor is sought among the dopings of 10¹⁷ to 10²¹ per cm³ that give the coefficient the carriers' own sign, and leave the Fermi level within 0.5 eV of the gap. At 300, 600 and 900 K it is still rising at one of those limits.", "The remaining notes are on the crystal's structure and ground state.", "The crystal's relaxation began in space group Pnma with 12 atoms in the primitive cell, and ended within 0.03 Å of the higher symmetry of space group Fm-3m."]}, "run_times": {"this_property": ["r²SCAN+SOC single point with band energies, 5 runs (3 atoms, 6×6×6 k-mesh): from 6 s (bands at 10 k-points) to 12 s (bands at 133 k-points) on 4 vCPUs (AMD EPYC), summing to 37 s.", "Gaussian-process model of a hybrid's correction to the bands, 3 runs: 2 s each on 4 vCPUs (AMD EPYC), summing to 6 s.", "HSE06+SOC single point with band energies, 2 runs (3 atoms, 5×5×5 k-mesh, light settings): 12 s (bands at 20 k-points) and 13 s (bands at 28 k-points) on 16 vCPUs (AMD EPYC).", "BoltzTraP2, band interpolation and Boltzmann transport (3 atoms, 6 bands, 144 irreducible k-points): 11 s on 4 vCPUs (AMD EPYC).", "BoltzTraP2, band interpolation and search for valleys (3 atoms, 6 bands, 144 irreducible k-points): 6 s on 4 vCPUs (AMD EPYC).", "Together these used 11 vCPU-minutes."]}}